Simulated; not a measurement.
{"formula": "Ba2(CN2)Cl2", "space_group": "C2/m", "property": "band gap", "method": {"name": "HSE06, without phonons or spin–orbit coupling, but for the values that name the coupling", "program": "dft"}, "notes": ["HSE06's band edges were sought on its k-mesh, at points where the ground state's bands lie at or near their edges, and where its own levels pointed to a narrower gap. So a place that symmetry doesn't fix is usually taken from those bands, and is only rough.", "Coordinates of k are in the reciprocal axes of the conventional cell."], "values": {"band_gap_eV": 5.2, "gap_type": "indirect", "valence_top_at": "zone-boundary point k = (0.5, 0.5, −0.5)", "conduction_bottom_at": "Γ", "least_direct_gap_eV": 5.38, "least_direct_gap_at": "near k = (1, 0.25, 0)", "band_gap_with_spin_orbit_eV": 5.19}, "structure": {"cell": {"a": 10.008, "b": 4.559, "c": 7.557, "beta": 97.31}, "sites": [["Ba", "4i", 0.3224, 0, 0.229], ["C", "2a", 0, 0, 0], ["N", "4i", 0.1119, 0, 0.9485], ["Cl", "4i", 0.3662, 0, 0.6519]], "relaxed_in": "r²SCAN+rVV10", "starting_structure": "a calculated one, made by putting other elements into a structure from the Materials Project or the Crystallography Open Database and relaxing it with the learned potential PET-OMat"}, "ground_state": {"method": "r²SCAN+rVV10", "program": "dft", "energy_above_hull_meV_per_atom": 0, "band_gap_eV": 4.35, "magnetic_order": "none"}, "notes_on_the_results": {"notes": ["The gap with spin–orbit coupling is HSE06's, less the 0.01 eV that the coupling takes from the gap in r²SCAN on this structure."], "on_the_method": {"known_error": "In our tests on ten ionic halides to which it gave 4 to 6 eV, HSE06 was 1.1 to 2.6 eV narrower than the measured band gap."}}, "run_times": {"this_property": ["HSE06 single point with band energies (7 atoms, 30 k-points, bands at 5 k-points): 7 s on 16 vCPUs (Intel Xeon).", "r²SCAN single point, 2 runs (7 atoms): 6 s (240 k-points) and 12 s (60 k-points) on 4 vCPUs.", "r²SCAN single point with band energies, 3 runs (7 atoms, 60 k-points): from 6 s (bands at 15 k-points) to 15 s (bands at 110 k-points) on 4 vCPUs, summing to 30 s.", "r²SCAN+SOC single point with band energies (7 atoms, 60 k-points, with a search for the band edges over many further k-points): 15 s on 16 vCPUs (Intel Xeon).", "Together these used 9.1 vCPU-minutes.", "Of these, the runs added for a study of the band edges with spin–orbit coupling (methods run: r²SCAN, r²SCAN+SOC) used 7.2 vCPU-minutes.", "A calculation may also rest on runs that weren't added for it."]}}